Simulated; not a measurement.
{"formula": "Fe13Ir3", "space_group": "Amm2", "property": "relaxed structure and formation energy", "method": {"name": "r²SCAN", "program": "dft", "known_error": "On magnetic metals in our tests, it missed measured formation enthalpies by 0.08 eV per atom and volumes by 2% on average. Its competing phases and elements may have used any of our builds. Put on one zero, their energies agreed within 0.13 meV per atom in nine of ten, but about one magnetic run in fifty ended in another state."}, "notes": ["A learned potential took the relaxation's first steps, and DFT finished it. No distortion of lower symmetry was looked for, except any that an order of spins or orbitals brings, so the crystal may be unstable against one.", "The values with spin–orbit coupling rest on a further run, with no atom moved and the spins started along c. All the others leave it out.", "The hull is built from a list of measured and predicted phases of these elements, in the same method. Most of those were relaxed by a learned potential and then loosely by DFT, which in a few left the potential's cell as it was.", "In our tests the cohesive energies of 22 transition metals missed by 0.4 eV per atom on average, and a compound carries its elements' errors in proportion.", "The states at the Fermi level are averaged over about 0.1 eV.", "A label such as Fe1 counts that element's sites, in the structure's order.", "The formation energy is relative to ferromagnetic bcc Fe and fcc Ir.", "r²SCAN puts the magnetic metals Cr, Fe and Co too low in energy beside many of their compounds, so one that has been made can seem unstable, most of all where that element is among its competing phases. In our tests, the formation energies of CoSb, Co₂P, Zr₂Co, HfCo₂, FeGe, FeSi and Cr₃Si lay about 0.1 to 0.2 eV per atom above measured ones, but those of Pt's alloys with Cr or Fe (CrPt₃, FePt, FePt₃ and Fe₃Pt) lay about as far below.", "The magnetic orders were compared without spin–orbit coupling, which is strong on Ir, and can change which is lowest.", "r²SCAN can give a metal moments that are too large, or that the real one lacks, and can choose the wrong order."], "values": {"formation_energy_eV_per_atom": -0.102, "energy_above_hull_meV_per_atom": 31, "cohesive_energy_eV_per_atom": 5.23, "band_gap_eV": 0.0, "states_at_fermi_level_per_eV_per_atom": 0.41, "unenhanced_sommerfeld_coefficient_mJ_per_K2_per_mol_of_atoms": 0.97, "density_g_per_cm3": 10.88, "volume_Å3_per_atom": 12.42, "magnetic_order": "ferromagnetic", "kind_of_order_is_decided_in_this_method": true, "net_moment_μB_per_formula_unit": 38.3, "formation_energy_with_spin_orbit_eV_per_atom": -0.103, "band_gap_with_spin_orbit_eV": 0.0, "states_at_fermi_level_with_spin_orbit_per_eV_per_atom": 0.43, "dimensions_of_bonding": 3, "is_polar": true, "nearest_neighbours_Å": {"Fe–Fe": 2.46, "Fe–Ir": 2.5}, "neighbours": {"Fe1, Fe3 and Fe5": "12 Fe (6 at 2.46 to 2.53 and 6 at 2.86 to 2.99 Å) and 2 Ir at 2.53 to 2.56 Å", "Fe2": "10 Fe (6 at 2.52 to 2.53 and 4 at 2.86 to 2.98 Å) and 4 Ir (2 at 2.57 and 2 at 2.91 Å)", "Fe4": "13 Fe (7 at 2.46 to 2.52 and 6 at 2.87 to 2.96 Å) and 1 Ir at 2.50 Å", "Fe6": "10 Fe (6 at 2.51 to 2.55 and 4 at 2.86 to 2.99 Å) and 4 Ir (2 at 2.56, 1 at 2.84 and 1 at 3.00 Å)", "Fe7": "11 Fe (7 at 2.50 to 2.55 and 4 at 2.88 to 2.96 Å) and 3 Ir (1 at 2.55, 1 at 2.89 and 1 at 2.96 Å)", "Ir1": "12 Fe at 2.50 to 3.00 Å and 2 Ir at 2.64 Å", "Ir2": "11 Fe (7 at 2.53 to 2.57 and 4 at 2.89 to 2.96 Å) and 3 Ir (1 at 2.64, 1 at 2.87 and 1 at 2.94 Å)"}, "lowest_mixture_of_other_formulas": [{"formula": "Fe5Ir", "space_group": "Cmmm", "share_of_atoms": 0.75, "formation_energy_eV_per_atom": -0.119, "structure_is_from": "Alexandria"}, {"formula": "Fe3Ir", "space_group": "P4/mmm", "share_of_atoms": 0.25, "formation_energy_eV_per_atom": -0.164, "structure_is_by_analogy": true}], "energy_above_that_mixture_meV_per_atom": 28}, "structure": {"cell": {"a": 5.813, "b": 8.253, "c": 8.285}, "sites": [["Fe", "2a", 0, 0, -0.0006], ["Fe", "2a", 0, 0, 0.4904], ["Fe", "2b", 0.5, 0, 0], ["Fe", "4c", 0.2469, 0, 0.2401], ["Fe", "4d", 0, 0.2435, 0.2443], ["Fe", "4e", 0.5, 0.2459, 0.2429], ["Fe", "8f", 0.2473, 0.2479, 0.9938], ["Ir", "2b", 0.5, 0, 0.4835], ["Ir", "4c", 0.2469, 0, 0.748]], "relaxed_in": "r²SCAN", "before_relaxation": {"source": "a calculated one from the Alexandria database", "space_group": "Amm2", "cell": {"a": 5.799, "b": 8.269, "c": 8.31}, "sites": [["Fe", "2a", 0, 0, 0], ["Fe", "2a", 0, 0, 0.4877], ["Fe", "2b", 0.5, 0, 0.0005], ["Fe", "4c", 0.2458, 0, 0.2388], ["Fe", "4d", 0, 0.2418, 0.2428], ["Fe", "4e", 0.5, 0.2443, 0.2427], ["Fe", "8f", 0.2467, 0.2468, 0.9934], ["Ir", "2b", 0.5, 0, 0.4818], ["Ir", "4c", 0.2461, 0, 0.7478]]}}, "notes_on_the_results": {"notes": ["The crystal lies 31 meV per atom above another structure of this formula, one built by analogy in space group P4/mmm. That structure has a formation energy of −0.133 eV per atom and 12.5 Å³ per atom, and is listed with 16 atoms in its primitive cell. On its own mesh of k-points, that structure's gap is zero in r²SCAN."]}, "run_times": {"relaxation_and_ground_state": ["The learned potential PET-OMat, first guess at the structure, which DFT may not use (16 atoms): 9 s on 4 vCPUs (AMD EPYC).", "r²SCAN single point, 2 runs (16 atoms): 23 s (48 k-points, spin-polarised) and 29 s (240 k-points, light settings) on 4 vCPUs (AMD EPYC).", "r²SCAN single point, 51 runs (spin-polarised): from 11 s (16 atoms, 240 k-points, light settings) to 44 s (16 atoms, 432 k-points) on 16 vCPUs, summing to 23 min.", "r²SCAN relaxation, 4 runs (16 atoms, spin-polarised): from 34 s (200 k-points, 5 steps) to 1.8 min (200 k-points, 16 steps) on 16 vCPUs (AMD EPYC), summing to 3.6 min.", "r²SCAN single point with band energies (16 atoms, 432 k-points, bands at 188 k-points, spin-polarised): 82 s on 16 vCPUs (AMD EPYC).", "r²SCAN single point with density of states (16 atoms, 108 k-points, 864-point k-mesh for the density of states, spin-polarised): 42 s on 16 vCPUs (AMD EPYC).", "r²SCAN+SOC single point with density of states (16 atoms, 108 k-points, 864-point k-mesh for the density of states): 1.7 min on 16 vCPUs (AMD EPYC).", "Together these used 8.1 vCPU-hours."]}}